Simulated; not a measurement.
{"formula": "Na2CoP2O7", "space_group": "P4_2/mnm", "property": "relaxed structure and formation energy", "method": {"name": "r²SCAN+U (U = 2.3 eV on Co)", "program": "dft", "known_error": "On oxides and halides with a U in our tests, it missed measured formation enthalpies by 0.03 eV per atom and volumes by 1% on average. Its competing phases and elements may have used any of our builds. Put on one zero, their energies agreed within 0.13 meV per atom in nine of ten, but about one magnetic run in fifty ended in another state."}, "notes": ["A learned potential took the relaxation's first steps, and DFT finished it. No distortion of lower symmetry was looked for, except any that an order of spins or orbitals brings, so the crystal may be unstable against one.", "The hull is built from a list of measured and predicted phases of these elements, in the same method. Most of those were relaxed by a learned potential and then loosely by DFT, which in a few left the potential's cell as it was.", "The energies of the metals with a U, and of O₂, F₂ and Cl₂, each have a shift that is fitted to measured formation enthalpies.", "A label such as Na1 counts that element's sites, in the structure's order.", "The formation energy is relative to bcc Na, Co's fitted energy, black P (measured enthalpies usually start from red P or else from white P, which lies higher) and O₂'s fitted energy.", "A real form can lie above another if it is made at high pressure or temperature. DFT can also misrank two forms, as r²SCAN puts rutile above anatase, and hcp Co above bcc.", "In our tests on oxides, the gap in r²SCAN with a U missed measured ones by 0.5 eV on average, and was about as often too wide as too narrow.", "r²SCAN+U can choose the wrong magnetic order, or give one to a crystal that really has none."], "caution": "Some of these results are doubtful; see the notes after them.", "values": {"formation_energy_eV_per_atom": -2.337, "energy_above_hull_meV_per_atom": 11, "band_gap_eV": 4.17, "gap_is_direct": false, "least_direct_gap_eV": 4.18, "density_g_per_cm3": 3.01, "volume_Å3_per_atom": 12.84, "magnetic_order": "antiferromagnetic", "kind_of_order_is_decided_in_this_method": true, "net_moment_μB_per_formula_unit": 0.0, "dimensions_of_bonding": 3, "is_polar": false, "nearest_neighbours_Å": {"P–O": 1.5, "Co–O": 1.95, "Na–O": 2.38}, "neighbours": {"Na1 and Na2": "8 O at 2.38 to 2.73 Å [distorted NaO₈ cube]", "Co": "4 O at 1.95 Å [CoO₄ tetrahedron]", "P": "4 O (1 at 1.50, 2 at 1.53 and 1 at 1.62 Å)", "O1": "2 P at 1.62 Å (138° apart) and 2 Na at 2.63 Å", "O2": "1 P at 1.50 Å and 3 Na (1 at 2.38 and 2 at 2.65 Å)", "O3": "1 P at 1.53 Å, 1 Co at 1.95 Å (P–O–Co 120°) and 2 Na at 2.62 and 2.73 Å"}, "shortest_distances_of_other_pairs_Å": {"Na–Na": 3.18, "Na–Co": 3.8}, "lowest_mixture_of_other_formulas": [{"formula": "NaCoPO4", "space_group": "Pnma", "share_of_atoms": 0.583, "formation_energy_eV_per_atom": -2.234, "structure_is_from": "the Materials Project"}, {"formula": "NaPO3", "space_group": "P-1", "share_of_atoms": 0.417, "formation_energy_eV_per_atom": -2.496, "structure_is_from": "the Materials Project"}], "energy_above_that_mixture_meV_per_atom": 6}, "structure": {"cell": {"a": 7.751, "c": 10.257}, "sites": [["Na", "4f", 0.1451, 0.1451, 0], ["Na", "4g", 0.3064, 0.6936, 0], ["Co", "4d", 0, 0.5, 0.25], ["P", "8j", 0.3616, 0.3616, 0.2083], ["O", "4e", 0, 0, 0.3478], ["O", "8j", 0.3627, 0.3627, 0.3548], ["O", "16k", 0.0803, 0.6935, 0.3561]], "relaxed_in": "r²SCAN+U (U = 2.3 eV on Co)", "before_relaxation": {"source": "a calculated one from the Materials Project", "space_group": "P4_2/mnm", "cell": {"a": 7.823, "c": 10.427}, "sites": [["Na", "4f", 0.146, 0.146, 0], ["Na", "4g", 0.3057, 0.6943, 0], ["Co", "4d", 0, 0.5, 0.25], ["P", "8j", 0.3617, 0.3617, 0.2106], ["O", "4e", 0, 0, 0.3459], ["O", "8j", 0.3631, 0.3631, 0.3557], ["O", "16k", 0.0805, 0.6934, 0.3539]]}}, "notes_on_the_results": {"notes": ["Through its 8 O, Na1 shares a face with 1 Na, edges with 4 Na and 2 P, and corners with 4 Co and 4 P. Through its 8 O, Na2 shares edges with 5 Na and 4 P, and corners with 4 Co and 2 P. Through its 4 O, Co shares corners with 8 Na and 4 P. Through its 4 O, P shares edges with 3 Na, and corners with 3 Na, 2 Co and 1 P (P–O–P 138°).", "The crystal lies 11 meV per atom above another structure of this formula, one built by analogy with a form of Na₂ZnP₂O₇, in space group P2_1/c. That structure has a formation energy of −2.348 eV per atom and 12.6 Å³ per atom, and is listed with 48 atoms in its primitive cell. On its own mesh of k-points, that structure's gap is 4.2 eV in r²SCAN+U (a full calculation may find another magnetic order, and a gap that differs by about 1 eV).", "The relaxed crystal is itself among the listed phases, one from the Materials Project, and the Materials Project or the COD lists a sample in its space group.", "Occupations of the d shells' natural orbitals, out of 1 for each spin, with U = 2.3 eV on Co: Co, majority 1.00 × 3, 0.99 × 2 and minority 1.00 × 2, 0.10, 0.08 × 2.", "The electrons with a U may settle in several states, and this is the lowest that a search found in this cell.", "The band gap is indirect, from A to R. The least direct gap lies at A."]}, "run_times": {"relaxation_and_ground_state": ["The learned potential PET-OMat, first guess at the structure, which DFT may not use (48 atoms): 9 s on 4 vCPUs (AMD EPYC).", "r²SCAN+U single point, 16 runs (spin-polarised): from 12 s (48 atoms, 3×3×3 k-mesh, light settings) to 41 s (96 atoms, 18 k-points, light settings) on 16 vCPUs (AMD EPYC), summing to 5.8 min.", "r²SCAN+U single point, 2 runs (48 atoms, 8 k-points, spin-polarised, light settings): 24 s each on 4 vCPUs (AMD EPYC).", "r²SCAN+U search for the lowest filling of the orbitals, 2 runs (48 atoms, 4 k-points, spin-polarised, light settings): 27 s to 2.1 min each on 4 vCPUs (AMD EPYC).", "r²SCAN+U relaxation (48 atoms, 3×3×3 k-mesh, spin-polarised, 7 steps): 33 s on 16 vCPUs (AMD EPYC).", "r²SCAN+U single point (48 atoms, 3×3×3 k-mesh, light settings): 30 s on 4 vCPUs (AMD EPYC).", "r²SCAN+U single point with band energies, 2 runs (48 atoms, 64 k-points, spin-polarised): 74 s (bands at 29 k-points) and 77 s (bands at 21 k-points) on 16 vCPUs (AMD EPYC).", "Together these used 2.6 vCPU-hours."]}}